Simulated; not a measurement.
{"material": "amorphous Ta₇₄Hf₂₆ oxide", "family": "amorphous high-κ oxides", "design": {"base": "Ta", "second": "Hf", "second_percent": 26, "third": null, "third_percent": 0, "fourth": null, "fourth_percent": 0, "nitrogen": 0}, "nominal_atomic_percent": {"Hf": 7.72, "O": 70.33, "Ta": 21.96}, "method": "One cell of this glass, which learned potentials quenched from the melt and DFT then relaxed. One cell's values scatter about the glass's. Springs kept the hot anions from pairing. So fast a quench leaves more disorder than a real glass has, and the composition may really crystallise or unmix. VASP then calculated the cells in r²SCAN+rVV10 at one k-point, without spin. A cell counts as relaxed if no force is over 0.15 eV/Å. A learned potential proposes how the ions follow a strain or a field, and directions in which it slides are pinned. That can leave one cell's modulus a fifth too high. The moduli are Voigt's averages, an upper bound. Neighbours are counted within 1.32 times the cation's usual distance to its three nearest anions, and their means are over the cations. The mean bond length averages each kind of bond's median. The formation energy is from the elements' crystals and molecules, whose runs had their own cutoff and k-meshes, with no correction. The electrons' responses are plain r²SCAN's. The spectrum is of independent electrons on a finer mesh, with the empty bands raised by HSE06's shift. Tauc's line is fitted where α is 30,000 to 200,000 per cm, and no gap is given where it ends well below the cells' lowest transitions. The index is at 633 nm, from ε∞ in a finite field, with that spectrum's dispersion.", "check_against_measurements": {"summary": "Against measurements on dense films and bulk glasses of oxides and oxynitrides, this method's mean error, and its root-mean-square error in a change, were: density 1% low and 5% (45 cases); Young's modulus 18% low and 21% (29 cases); index 1% high and 3% (34 cases); dielectric constant κ 3% low and 37% (76 cases); Tauc gap 13% low and 23% (31 cases, and 1 with no value). Over amorphous materials of all sorts, they were 1% high and 2% for 50 bond lengths, and 1% high and 13% for 53 coordination numbers. No formation energy or thermal conductivity was compared.", "properties": {"density": {"bar": "met", "least_change_taken_as_resolved": "12%"}, "Young's modulus": {"bar": "missed, with an error in a change of 21% (23% among films), against a bar of 11% and 64% for predicting no change", "least_change_taken_as_resolved": "26%"}, "refractive index": {"bar": "missed, with an error in a change of 4.1% among films, against a bar of 3.5% and 19% for predicting no change", "least_change_taken_as_resolved": "7%"}, "dielectric constant κ": {"bar": "missed, with an error in a change of 37% (45% among films), against a bar of 15% and 90% for predicting no change", "least_change_taken_as_resolved": "57%"}, "Tauc gap": {"bar": "missed, with an error in a change of 23%, against a bar of 9% and 39% for predicting no change", "least_change_taken_as_resolved": "26%"}, "mean bond length": {"bar": "missed, with an error in a change of 2.7% among films, against a bar of 2% and 22% for predicting no change", "least_change_taken_as_resolved": "4%"}, "mean coordination number": {"bar": "missed, with an error in a change of 13% (15% among films), against a bar of 10% and 69% for predicting no change", "least_change_taken_as_resolved": "17%"}}}, "atoms_in_the_cell": {"Hf": 8, "O": 71, "Ta": 22}, "density_g_per_cm3": 8.119, "youngs_modulus_gpa": 107.921, "mean_coordination": 6.167, "mean_bond_length_angstrom": 2.017, "formation_energy_ev_per_atom": -3.184, "static_dielectric_constant": 16.721, "refractive_index": 2.111, "tauc_gap_ev": 4.613, "bulk_modulus_gpa": 98.086, "shear_modulus_gpa": 40.984, "electronic_dielectric_constant": 4.283, "hse06_gap_between_levels_at_gamma_ev": 4.557, "failures": [], "structure_from_the_learned_potential": {"cubic_cell_side_angstrom": 11.277, "positions_angstrom": {"Hf": [[6.088, 2.101, 8.788], [10.398, 11.131, 4.581], [11.27, 3.477, 9.331], [2.234, 1.912, 7.367], [1.118, 8.558, 8.867], [5.371, 8.898, 3.6], [9.211, 7.861, 3.68], [5.958, 5.352, 10.988]], "O": [[0.972, 1.857, 1.21], [7.788, 3.175, 1.599], [9.8, 5.884, 0.196], [9.057, 5.642, 3.275], [10.23, 0.258, 0.607], [1.825, 6.511, 0.267], [6.441, 9.233, 11.06], [9.718, 1.267, 3.202], [6.762, 9.873, 2.435], [9.607, 0.999, 6.037], [1.827, 10.825, 0.771], [10.148, 3.388, 1.226], [8.074, 1.988, 8.351], [11.077, 7.242, 4.226], [5.727, 9.5, 8.521], [2.092, 6.47, 8.69], [8.864, 7.497, 5.888], [3.838, 10.165, 6.82], [9.295, 9.812, 3.789], [0.622, 10.341, 9.646], [4.612, 4.613, 4.029], [3.865, 4.768, 9.986], [1.633, 1.639, 9.717], [0.046, 2.403, 7.571], [7.555, 0.766, 1.158], [7.661, 6.3, 9.994], [3.14, 3.554, 6.375], [10.146, 5.102, 8.936], [8.552, 8.436, 9.197], [1.306, 0.149, 6.977], [7.62, 9.644, 6.611], [5.199, 6.931, 9.78], [7.262, 5.797, 1.166], [1.667, 8.709, 6.92], [1.344, 8.633, 2.014], [3.289, 9.487, 4.178], [5.327, 4.167, 1.452], [5.422, 1.359, 2.423], [3.155, 1.05, 5.609], [4.383, 6.346, 0.684], [9.852, 7.969, 1.784], [11.115, 7.801, 10.523], [5.47, 8.425, 5.643], [5.402, 2.495, 5.051], [10.572, 9.7, 6.091], [2.438, 6.132, 3.606], [4.302, 9.961, 1.795], [1.041, 5.484, 6.024], [5.929, 0.688, 7.361], [6.373, 3.417, 10.435], [6.614, 5.365, 5.561], [2.664, 4.242, 1.822], [3.016, 0.748, 2.998], [5.509, 10.88, 4.745], [3.866, 2.126, 8.737], [7.178, 7.765, 3.933], [3.976, 2.381, 0.298], [2.814, 8.516, 9.982], [1.071, 10.63, 4.141], [5.811, 3.614, 7.551], [9.534, 10.681, 8.295], [4.712, 7.189, 2.991], [1.225, 3.917, 10.911], [0.563, 3.775, 3.613], [4.089, 5.844, 6.599], [0.243, 5.676, 2.067], [1.85, 3.837, 8.424], [10.591, 7.704, 8.126], [5.777, 0.867, 10.843], [6.793, 7.212, 7.678], [10.333, 1.806, 9.851]], "Ta": [[0.905, 3.614, 1.708], [5.76, 10.242, 6.762], [5.968, 2.402, 0.944], [0.62, 0.432, 10.921], [8.82, 4.948, 1.628], [2.216, 10.161, 5.899], [4.497, 1.098, 4.234], [9.686, 1.21, 7.889], [9.564, 6.704, 9.735], [0.237, 7.406, 1.144], [2.43, 5.27, 7.207], [6.63, 8.129, 9.393], [0.757, 5.67, 4.085], [5.093, 4.216, 5.912], [2.999, 3.084, 10.247], [3.221, 6.736, 10.401], [2.42, 10.286, 2.551], [5.99, 10.599, 0.944], [4.032, 5.483, 2.528], [9.361, 9.011, 7.248], [9.227, 1.591, 1.504], [6.954, 7.172, 5.825]]}}, "structure_relaxed_by_dft": {"cubic_cell_side_angstrom": 11.021, "positions_angstrom": {"Hf": [[5.886, 2.118, 8.617], [9.796, 10.508, 4.305], [10.853, 3.462, 9.45], [1.994, 1.957, 7.253], [1.321, 8.32, 8.557], [5.039, 8.927, 3.521], [8.632, 7.256, 3.041], [6.258, 5.272, 0.141]], "O": [[0.686, 1.027, 1.58], [7.956, 3.082, 1.17], [9.854, 4.768, 10.756], [9.4, 5.129, 3.447], [9.916, 10.656, 0.459], [2.294, 6.449, 0.792], [6.228, 8.953, 10.794], [9.27, 0.896, 3.005], [6.498, 9.677, 2.342], [8.978, 0.939, 5.622], [2.096, 10.701, 0.222], [10.257, 2.945, 1.756], [7.896, 2.373, 8.166], [10.86, 7.186, 3.304], [5.752, 9.006, 8.189], [2.073, 6.34, 8.678], [8.724, 7.063, 5.089], [3.674, 10.18, 6.726], [9.052, 9.141, 3.177], [0.451, 9.981, 9.173], [4.654, 5.126, 3.99], [3.614, 4.656, 9.946], [1.396, 1.582, 9.344], [10.739, 2.416, 7.569], [7.376, 0.721, 0.988], [7.747, 6.166, 10.002], [2.758, 3.641, 6.225], [10.226, 5.187, 8.483], [8.641, 8.394, 9.481], [0.971, 0.269, 6.765], [7.474, 9.32, 6.118], [5.331, 6.558, 9.564], [7.58, 5.685, 1.628], [1.71, 8.589, 6.608], [1.23, 8.861, 1.837], [3.178, 10.1, 3.909], [5.488, 4.027, 1.618], [5.31, 1.263, 2.336], [2.895, 1.146, 5.506], [4.693, 6.339, 0.846], [9.63, 6.874, 1.12], [0.282, 7.361, 10.436], [5.219, 8.305, 5.5], [4.951, 2.725, 4.79], [10.176, 9.382, 5.991], [2.064, 5.923, 3.591], [4.028, 10.072, 1.613], [0.582, 5.588, 5.938], [6.108, 0.629, 7.321], [6.201, 3.461, 10.201], [6.365, 5.499, 5.87], [2.803, 4.013, 2.065], [2.653, 1.449, 2.838], [5.426, 10.838, 4.691], [3.689, 2.006, 8.503], [6.673, 7.481, 3.652], [3.961, 2.284, 0.344], [3.011, 8.345, 9.744], [0.792, 10.524, 3.986], [5.406, 3.592, 7.376], [9.001, 10.625, 8.151], [3.859, 7.546, 2.903], [1.244, 3.36, 0.047], [0.737, 3.496, 3.86], [3.681, 5.906, 6.541], [0.324, 5.112, 1.878], [1.641, 3.815, 8.404], [10.44, 7.632, 8.029], [5.676, 0.868, 10.407], [7.645, 7.326, 7.529], [10.03, 1.811, 10.323]], "Ta": [[1.262, 2.932, 2.121], [5.538, 10.046, 6.591], [5.999, 2.368, 0.896], [0.448, 0.243, 10.497], [9.249, 4.622, 1.573], [2.01, 10.203, 5.648], [4.245, 1.214, 4.056], [9.187, 1.327, 7.38], [9.677, 6.558, 9.666], [0.558, 7.117, 1.422], [2.017, 5.24, 7.088], [6.758, 7.873, 9.3], [0.325, 5.417, 4.031], [4.779, 4.423, 5.838], [2.892, 2.929, 10.075], [3.447, 6.604, 10.257], [2.065, 10.568, 2.171], [5.751, 10.431, 0.841], [3.723, 5.676, 2.522], [9.039, 8.888, 7.346], [9.199, 1.271, 1.225], [6.941, 7.258, 5.606]]}}, "run_times": ["melt and quench on the learned potential PET-MAD-S 1.6 (with VASP's single points, to correct its pressure), 6 runs (98 to 101 atoms): 5,950 to 6,920 s each on 4 vCPUs (AMD EPYC).", "r²SCAN+rVV10 relaxation in VASP, 6 runs (98 to 101 atoms): 544 to 2,208 s each on 16 vCPUs (AMD EPYC, Intel Xeon).", "r²SCAN response to a field in VASP, 4 runs (98 to 101 atoms): 1,351 to 2,554 s each on 16 vCPUs (AMD EPYC, Intel Xeon).", "r²SCAN+rVV10 force constants in VASP, 4 runs (98 to 101 atoms): 688 to 863 s each on 16 vCPUs (AMD EPYC).", "r²SCAN+rVV10 elastic constants in VASP, 6 runs (98 to 101 atoms): 892 to 2,229 s each on 16 vCPUs (AMD EPYC, Intel Xeon).", "HSE06 levels in VASP, 4 runs (98 to 101 atoms): 220 to 364 s each on 16 vCPUs (AMD EPYC, Intel Xeon).", "r²SCAN optical spectrum in VASP, 4 runs (98 to 101 atoms): 590 to 895 s each on 16 vCPUs (AMD EPYC)."]}